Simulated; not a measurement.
{"formula": "Ba2SrRhO6", "space_group": "C2/m", "property": "lattice thermal conductivity", "of": {"temperature_K": 300}, "method": {"name": "the phonons' Boltzmann equation by relaxation times, with three-phonon and isotope scattering but none by spins, and wave-like tunnelling between branches, on forces from r²SCAN", "program": "The DFT code and phono3py 4.13, with our own scripts for the force constants", "known_error": "In our tests near 300 K, some in PBEsol, crystals that were too anharmonic for this method or had imaginary modes came out at 0.3 to 4 times the measured value."}, "notes": ["The crystal is taken as perfectly ordered, and any mixing of its elements on one kind of site, as in a solid solution, would usually lower the conductivity, and greatly if their masses differ widely.", "An element's sites are numbered in the order in which the structure lists them.", "Wavevectors q are in the reciprocal axes of the conventional cell.", "The remaining notes are on the crystal's structure and ground state.", "r²SCAN can choose the wrong magnetic order, or give one to a crystal that really has none."], "caution": "Some of these results are doubtful; see the notes after them.", "structure": {"cell": {"a": 10.387, "b": 5.984, "c": 6.109, "beta": 125.04}, "sites": [["Ba", "4i", 0.2468, 0, 0.7417], ["Sr", "2a", 0, 0, 0], ["Rh", "2d", 0, 0.5, 0.5], ["O", "4i", 0.2793, 0, 0.2175], ["O", "8j", 0.0343, 0.2732, 0.3149]], "relaxed_in": "r²SCAN", "starting_structure": "a calculated one from the Alexandria database"}, "values": {"conductivity_W_per_m_K": null}, "ground_state": {"method": "r²SCAN", "program": "dft", "energy_above_hull_meV_per_atom": 0, "magnetic_order": "antiferromagnetic"}, "notes_on_the_results": {"notes": ["The conductivity isn't settled, since the fitted force constants give imaginary phonons, among them one of 5i cm⁻¹ at q = (2/3, 0, 0) (in the Brillouin zone of C2/m), moving the atoms mostly along b, with 58% of its kinetic energy on Ba and 35% on O (33% on O2), which may be the fit's error or a real instability.", "With the imaginary modes simply left out, phono3py gives 1.0 W/(m K) at 300 K, as a mean over directions, with principal values from 0.99 to 1.1. That is by relaxation times and tunnelling, and without four-phonon scattering. It may be far off, and counts as no value. In our test in DFT, five real crystals with modes of up to 110i cm⁻¹ came out at 0.3 to 1.9 times their measured conductivities.", "The forces are those of the antiferromagnetic state that was calculated, at 0 K. Its spins then have less symmetry than the crystal, so the fit averages the force constants over their domains, and misses the harmonic forces by 2.3%. Heat that the spins carry is left out, and so is their scattering of phonons. That scattering would lower the lattice's part, above all where the spins are disordered. In our test at 300 K, MnF₂, MnO and MnTe, and NiO and Fe₂O₃ with a U, came out at 0.7 to 1.4 times their measured conductivities, but Cr₂O₃ at 3.4 times.", "In its harmonic spectrum, by frozen waves, a mode at Γ or on the zone's boundary is too soft, beside the calculation's noise, to be sure of its frequency or that it's real.", "The remaining notes are on the crystal's structure and ground state.", "The crystal's relaxation began in space group P2_1/c with 20 atoms in the primitive cell, and ended within 0.03 Å of the higher symmetry of space group C2/m.", "In its magnetic order, a distortion shifts atoms by up to 0.01 Å, which is averaged out in the structure that is given.", "Without a U, the gap in r²SCAN of a compound with moments on an open d shell can be several times too narrow.", "The ground state leaves out spin–orbit coupling, which is strong on Rh, and can change or remove the moments, and with them the order and any gap."]}, "run_times": {"this_property": ["Drawing of randomly displaced supercells: 4 s on 4 vCPUs (AMD EPYC).", "r²SCAN single point, 40 runs (spin-polarised): from 35 s (120 atoms, 4 k-points) to 4.1 min (200 atoms, 2×2×2 k-mesh) on 16 vCPUs (AMD EPYC), summing to 61 min.", "PBEsol+U single point, 8 runs (40 atoms, spin-polarised): from 15 s (16 k-points) to 82 s (96 k-points) on 16 vCPUs (AMD EPYC), summing to 4.0 min.", "PBEsol+U search for the lowest filling of the orbitals (40 atoms, 4 k-points, spin-polarised, light settings): 20 s on 4 vCPUs (AMD EPYC).", "PBEsol+U relaxation (40 atoms, 36 k-points, spin-polarised, 8 steps): 68 s on 16 vCPUs (AMD EPYC).", "PBEsol+U single point with band energies, 3 runs (40 atoms, 72 k-points, spin-polarised): from 51 s (bands at 15 k-points) to 2.2 min (bands at 148 k-points) on 16 vCPUs (AMD EPYC), summing to 4.1 min.", "PBEsol+U DFPT permittivity and Born charges with their ground state (40 atoms, 72 k-points, further k-points of its own for the field's response, spin-polarised): 7.8 min on 16 vCPUs (AMD EPYC).", "phono3py, harmonic phonons, after a fit of force constants to given forces (10 atoms, 990 q-points): 2.5 min on 16 vCPUs (AMD EPYC).", "phono3py, phonon Boltzmann transport by relaxation times with three-phonon scattering, after a fit of force constants to given forces (10 atoms, 990 q-points): 7.9 min on 16 vCPUs (AMD EPYC).", "Together these used 24 vCPU-hours."]}}